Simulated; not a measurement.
{"compound": "Mg2(thd)2(dmamp)2", "formula": "C34H66Mg2N2O6", "g_per_mol": 647.5, "ligands_with_charges_guessed_from_their_bond_lengths": {"thd": "CC(C)(C)C(=O)C=C([O-])C(C)(C)C, bound by 2 O", "dmamp": "CN(C)CC(C)(C)[O-], bound by 1 N and 1 O to 2 metal atoms"}, "crystal": "The start is a measured structure (at 100 K, Kim et al., 2015, doi:10.1039/c4dt03497j; COD 7033273). As it's used here, it's in P-1 and is made of molecules, with 1 C34H66Mg2N2O6 in a primitive cell.", "method": "Plane-wave PAW DFT in VASP 6.6.1, at 520 eV, without spin–orbit coupling. rev-vdW-DF2 relaxed the crystal, with its cell and in its starting symmetry unless a mode at Γ proved clearly unstable, and the free molecule. r²SCAN-D4, r²SCAN+rVV10 and, in all but the dearest crystals, PBE0-D4 are single points on those structures. The compound is taken to stay this crystal and to evaporate whole: melting, other crystal forms, the loss of a ligand and decomposition weren't calculated, so a value doesn't show that it can be sublimed. Each molecule is in a cube that keeps it over 9 Å from its images, with a dipole correction. The crystal's k-mesh is 2×2×2 for its energies, in a primitive cell of 9.7×10.0×11.3 Å, and repeats over at least 10.5 Å for its relaxation. PBE0's exact exchange is cut off at 7 Å in both phases. No other size of molecule was tried in the vapour. Every method shares rev-vdW-DF2's harmonic vibrations. The crystal has no thermal expansion or disorder, which overstates the entropy of sublimation and the pressure. The gas is ideal, with one conformer and any mirror image. Above its melting point the real pressure is the liquid's, which is lower. The vibrations come from finite differences, of 0.007 Å in the gas and 0.007 Å in the crystal, in a cell of 220 atoms at one k-point, with Phonopy and no dipole–dipole correction. Imaginary modes count as real, and none as under 8 cm⁻¹. By our own approximation, each group that can turn has a weak further spring, so that its entropy tends to a free rotor's and doesn't grow without limit.", "known_errors": ["In a check against measurements, rev-vdW-DF2 met our marks for enthalpies and temperatures, but missed our mark for changes between like compounds. They're mostly halides, carbonyls, cyclopentadienyls and β-diketonates, with no amide or alkoxide. Some vibrations, single points and gases' shapes were redone after its first scores.", "On 69 measured crystals the enthalpy's mean error was 13% in rev-vdW-DF2, 13% in r²SCAN-D4, 19% in r²SCAN+rVV10 and 11% in PBE0-D4, with biases of +8%, +3%, +17% and +3%. Part of that is the measurements', as two of one compound differ by 13% on average, in the 39 that have several. In rev-vdW-DF2 the change between 92 like pairs was off by 14 kJ/mol (81% of its mean size), with the right sign in 40 of the 53 changes of 10 kJ/mol or more.", "On 29, the kelvins at which a measured pressure is reached were off by 8%, 12%, 8% and 12%, in that order of methods, and the pressures by a mean 1.0, 1.6, 1.0 and 1.7 powers of ten. For the 16 metal-organics, hypothetical packings included, log10 of the calculated pressure over the measured one averaged +1.2, +1.9, +0.1 and +2.4, and 9 M(acac)3's entropies of sublimation were 12 to 20% too high, which r²SCAN+rVV10's high enthalpies offset.", "Hypothetical packings were off by 24% in 25 enthalpies and 15% in 6 temperatures, in rev-vdW-DF2. The worst temperature, ZrBr4's, was off by -44%.", "A second DFT program, our DFT code, repeated 44 early crystals' static energies on the same structures. It differed by a mean 1.5% in r²SCAN+rVV10, but was always lower in rev-vdW-DF2: by 4 to 7% for compounds with carbon, and by up to 18% for halides.", "In small crystals, 680 eV (six tested) or finer grids (five) moved the static energies by 0.6% at most. Another 3 Å on the least vacuum and the mesh's least repeat (eleven) moved them by up to 0.3%, or 2% in SbI3. A larger cell for the vibrations moved six crystals' entropies by up to 1.6%, and their lowest optical modes by up to 7%, but in 39 whose first cell had forces of over 0.04 eV/Å it moved the entropy by up to 6%, and in 17 of those a low mode by 10 to 58%. ", "For a random 30 early molecules of over 35 atoms, a longer search of the gas's shapes, from another seed, gained at most 0.6 kJ/mol (0.3% of the static energy). "], "spin": {"net_unpaired_electrons": "0", "about": "No other spin of the crystal's own molecule was calculated. The monomer's spin was chosen separately."}, "sublimation": [{"change": "Mg2(thd)2(dmamp)2, crystal → Mg2(thd)2(dmamp)2, gas", "static_energy_kJ_per_mol": {"rev-vdW-DF2": 172.9, "r²SCAN-D4": 148.6, "r²SCAN+rVV10": 177.3, "PBE0-D4": 139.8, "range": "37.5 kJ/mol, 23% of their mean size"}, "enthalpy_at_298_K_kJ_per_mol": {"rev-vdW-DF2": 170.2, "r²SCAN-D4": 145.9, "r²SCAN+rVV10": 174.6, "PBE0-D4": 137.0, "range": "37.6 kJ/mol, 24% of their mean size"}, "entropy_at_298_K_and_1_bar_J_per_mol_K": 311, "zero_point_change_kJ_per_mol": -2.6}, {"change": "1/2 Mg2(thd)2(dmamp)2, crystal → MgC17H33NO3 (the monomer), gas", "static_energy_kJ_per_mol": {"rev-vdW-DF2": 206.4, "r²SCAN-D4": 201.6, "r²SCAN+rVV10": 218.6, "PBE0-D4": 192.7, "range": "25.9 kJ/mol, 13% of their mean size"}, "enthalpy_at_298_K_kJ_per_mol": {"rev-vdW-DF2": 202.0, "r²SCAN-D4": 197.1, "r²SCAN+rVV10": 214.1, "PBE0-D4": 188.3, "range": "25.8 kJ/mol, 13% of their mean size"}, "entropy_at_298_K_and_1_bar_J_per_mol_K": 266, "zero_point_change_kJ_per_mol": -4.1}], "vapour_pressure_over_the_crystal": {"°C": [25, 150, 200, 250], "log10_Pa": {"r²SCAN-D4": [-4.3, 3.2, 5.1, 6.6], "r²SCAN+rVV10": [-9.3, -0.4, 1.9, 3.7], "PBE0-D4": [-2.8, 4.3, 6.0, 7.4]}, "K_at_which_it_is_133_Pa_(1_Torr)": {"rev-vdW-DF2": 467, "r²SCAN-D4": 399, "r²SCAN+rVV10": 479, "PBE0-D4": 375, "range": "104 K, 24% of their mean size"}, "share_of_the_molecules_there": {"Mg2(thd)2(dmamp)2": {"rev-vdW-DF2": 1.0, "r²SCAN-D4": 1.0, "r²SCAN+rVV10": 1.0, "PBE0-D4": 1.0}, "MgC17H33NO3 (the monomer)": {"rev-vdW-DF2": 1.3e-06, "r²SCAN-D4": 9.2e-10, "r²SCAN+rVV10": 2.3e-07, "PBE0-D4": 3.3e-10}}}, "parts_of_the_first_static_energy_kJ_per_mol": {"parting_the_rigid_molecules_in_rev-vdW-DF2": 179.1, "their_relaxing_in_the_gas_in_rev-vdW-DF2": -6.2, "the_D4_term_of_r²SCAN-D4": 115.4, "the_D4_term_of_PBE0-D4": 174.9}, "in_rev-vdW-DF2": {"mean_bonds_Å": {"measured": {"Mg–O": 1.981, "Mg–N": 2.241, "Mg to Mg (bridged, and perhaps no bond)": 3.029}, "relaxed_crystal": {"Mg–O": 1.993, "Mg–N": 2.254, "Mg to Mg (bridged, and perhaps no bond)": 3.04}, "gas": {"Mg–O": 1.992, "Mg–N": 2.249, "Mg to Mg (bridged, and perhaps no bond)": 3.036}}, "crystal": {"density_g_per_cm3": 1.101, "short_contacts_between_molecules_Å": {"H···H": 2.25, "C···C": 3.43, "C···H": 2.91}, "lowest_optical_modes_at_Γ_cm-1": "25 30 36 39 47 52 56 57 61 66 68 71", "space_group": "P-1", "hall_symbol": "-P 1", "cell_Å_and_degrees": [9.732, 10.015, 11.27, 92.204, 108.915, 107.979], "fractional_sites": "Mg 0.1515 0.6126 0.5821; O 0.3771 0.6326 0.6481; O 0.1731 0.6977 0.7520; O 0.9497 0.5953 0.4491; N 0.2147 0.8099 0.4936; C 0.4351 0.7207 0.8644; C 0.4727 0.6758 0.7620; C 0.2905 0.7302 0.8552; C 0.6401 0.5517 0.7099; C 0.7100 0.8167 0.7272; C 0.7397 0.7011 0.9229; C 0.1472 0.6474 0.9985; C 0.1868 0.8938 0.9437; C 0.4076 0.8361 0.0937; C 0.7910 0.7430 0.4222; C 0.8721 0.6791 0.2467; C 0.6403 0.6849 0.7829; C 0.2621 0.7787 0.9741; C 0.9217 0.7114 0.3919; C 0.3415 0.9305 0.5820; C 0.2588 0.7721 0.3871; C 0.0707 0.8442 0.4516; H 0.5256 0.7528 0.9574; H 0.5955 0.4559 0.7501; H 0.7591 0.5633 0.7167; H 0.5682 0.5356 0.6090; H 0.7101 0.9141 0.7765; H 0.6440 0.8056 0.6253; H 0.8304 0.8292 0.7385; H 0.7582 0.8031 0.9768; H 0.8542 0.6977 0.9305; H 0.6871 0.6148 0.9691; H 0.0425 0.6028 0.9133; H 0.1989 0.5641 0.0236; H 0.1137 0.6769 0.0776; H 0.2679 0.9914 0.9299; H 0.0841 0.8556 0.8566; H 0.1518 0.9215 0.0226; H 0.4622 0.7552 0.1225; H 0.3763 0.8685 0.1732; H 0.4939 0.9303 0.0812; H 0.6841 0.6505 0.3829; H 0.8213 0.7633 0.5258; H 0.7696 0.8364 0.3817; H 0.7607 0.5909 0.2088; H 0.8571 0.7725 0.2025; H 0.9558 0.6470 0.2170; H 0.3119 0.9534 0.6651; H 0.4468 0.9025 0.6145; H 0.3644 0.0275 0.5368; H 0.3706 0.7553 0.4250; H 0.1725 0.6730 0.3280; H 0.2688 0.8573 0.3270; H 0.0648 0.8938 0.5381; H 0.0768 0.9246 0.3862"}, "gas": {"Mg2(thd)2(dmamp)2": {"search": "The learned potential OrbMol-v2 relaxed 56 shaken starts, with any groups turned, and no other isomer tried. DFT relaxed the shape that it has in the crystal's start, and the potential's lowest. They ended within 0.3 kJ/mol.", "ligand_atoms_at_bonding_distance": "Mg has 1 N and 4 O (×2)", "dipole_D": 0.0, "symmetry_within_0.3_Å": {"symmetry_number": 1}, "lowest_modes_cm-1": "7 12 18 21 22 24 27 29 29 30 42 48", "structure_Å": "Mg -0.179 -1.391 0.582; Mg 0.179 1.391 -0.582; O -1.491 -2.414 1.728; O 1.308 -2.149 1.645; O 1.491 2.414 -1.728; O -1.308 2.149 -1.645; O 0.632 -0.473 -1.004; O -0.632 0.473 1.004; N -0.421 -2.924 -1.046; N 0.421 2.924 1.046; C 0.057 -3.361 3.269; C -0.057 3.361 -3.269; C -1.239 -3.132 2.758; C 1.251 -2.861 2.708; C 1.239 3.132 -2.758; C -1.251 2.861 -2.708; C -3.419 -2.610 3.845; C -3.179 -4.650 2.400; C -2.146 -4.598 4.680; C 3.239 -1.784 3.723; C 3.497 -3.849 2.309; C 2.541 -4.018 4.620; C 3.419 2.610 -3.845; C 3.179 4.650 -2.400; C 2.146 4.598 -4.680; C -3.239 1.784 -3.723; C -3.497 3.849 -2.309; C -2.541 4.018 -4.620; C 2.675 -1.093 -2.120; C 0.585 -0.662 -3.422; C -2.675 1.093 2.120; C -0.585 0.662 3.422; C -2.474 -3.758 3.441; C 2.617 -3.148 3.362; C 2.474 3.758 -3.441; C -2.617 3.148 -3.362; C 1.142 -1.205 -2.093; C -1.142 1.205 2.093; C -0.463 -4.319 -0.582; C -1.670 -2.597 -1.753; C 0.463 4.319 0.582; C 1.670 2.597 1.753; C 0.783 -2.711 -1.877; C -0.783 2.711 1.877; H 0.142 -3.969 4.163; H -0.142 3.969 -4.163; H -2.939 -1.941 4.579; H -4.334 -3.019 4.302; H -3.700 -2.014 2.966; H -2.535 -5.493 2.100; H -3.437 -4.067 1.504; H -4.106 -5.065 2.827; H -1.489 -5.448 4.437; H -3.078 -5.007 5.101; H -1.662 -3.996 5.465; H 3.314 -1.147 2.830; H 2.626 -1.259 4.475; H 4.247 -1.928 4.143; H 3.078 -4.833 2.038; H 3.570 -3.238 1.399; H 4.511 -4.009 2.711; H 1.940 -3.542 5.411; H 3.556 -4.173 5.020; H 2.112 -5.010 4.406; H 2.939 1.941 -4.579; H 4.334 3.019 -4.302; H 3.700 2.014 -2.966; H 2.535 5.493 -2.100; H 3.437 4.067 -1.504; H 4.106 5.065 -2.827; H 1.489 5.448 -4.437; H 3.078 5.007 -5.101; H 1.662 3.996 -5.465; H -3.314 1.147 -2.830; H -2.626 1.259 -4.475; H -4.247 1.928 -4.143; H -3.078 4.833 -2.038; H -3.570 3.238 -1.399; H -4.511 4.009 -2.711; H -1.940 3.542 -5.411; H -3.556 4.173 -5.020; H -2.112 5.010 -4.406; H 2.964 -0.048 -2.300; H 3.083 -1.406 -1.146; H 3.119 -1.723 -2.910; H 0.884 0.392 -3.539; H 0.980 -1.229 -4.282; H -0.513 -0.704 -3.457; H -2.964 0.048 2.300; H -3.083 1.406 1.146; H -3.119 1.723 2.910; H -0.884 -0.392 3.539; H -0.980 1.229 4.282; H 0.513 0.704 3.457; H 0.431 -4.531 0.023; H -1.352 -4.466 0.044; H -0.498 -5.031 -1.432; H -2.521 -2.826 -1.096; H -1.694 -1.527 -1.995; H -1.773 -3.181 -2.691; H -0.431 4.531 -0.023; H 1.352 4.466 -0.044; H 0.498 5.031 1.432; H 2.521 2.826 1.096; H 1.694 1.527 1.995; H 1.773 3.181 2.691; H 1.613 -3.186 -1.327; H 0.683 -3.239 -2.849; H -1.613 3.186 1.327; H -0.683 3.239 2.849"}, "MgC17H33NO3 (the monomer)": {"search": "The learned potential OrbMol-v2 relaxed 32 shaken starts, with its groups turned and its ligands swung about the metal. DFT relaxed the shape that it has in the crystal's start, and the potential's lowest. They ended within 0.3 kJ/mol.", "net_unpaired_electrons": 0, "ligand_atoms_at_bonding_distance": "Mg has 1 N and 3 O", "dipole_D": 4.81, "symmetry_within_0.3_Å": {"symmetry_number": 1, "is_chiral": true}, "lowest_modes_cm-1": "14 19 29 30 32 70 91 93 113 116 134 144", "structure_Å": "Mg 0.505 0.903 -0.454; O -0.557 -0.553 -1.214; O -0.538 0.884 1.198; O 1.398 2.333 -1.279; N 2.472 0.047 -0.030; C -1.934 -0.977 0.683; C -1.480 -1.229 -0.629; C -1.463 0.052 1.524; C 3.518 3.471 -1.382; C 3.003 1.561 -2.909; C -2.666 -1.737 -2.749; C -0.921 -3.314 -1.854; C -3.168 -3.171 -0.754; C -0.874 0.135 3.934; C -3.132 -0.756 3.311; C -2.626 1.679 2.994; C 2.766 2.132 -1.494; C -2.077 -2.369 -1.471; C -2.042 0.253 2.934; C 2.607 -0.311 1.395; C 2.779 -1.140 -0.850; C 3.344 1.210 -0.368; H -2.718 -1.617 1.070; H 3.147 4.156 -2.158; H 3.320 3.928 -0.400; H 4.608 3.352 -1.509; H 2.703 2.320 -3.646; H 4.058 1.292 -3.090; H 2.373 0.677 -3.091; H -3.500 -1.060 -2.505; H -3.050 -2.528 -3.413; H -1.900 -1.164 -3.288; H -1.294 -4.118 -2.508; H -0.480 -3.782 -0.958; H -0.131 -2.765 -2.387; H -2.787 -3.658 0.158; H -3.537 -3.963 -1.424; H -4.028 -2.540 -0.481; H -0.434 -0.876 3.910; H -0.087 0.865 3.698; H -1.236 0.325 4.957; H -2.756 -1.791 3.299; H -3.487 -0.543 4.332; H -4.001 -0.692 2.637; H -1.861 2.423 2.734; H -2.994 1.889 4.011; H -3.470 1.788 2.295; H 1.936 -1.153 1.627; H 3.646 -0.609 1.641; H 2.322 0.543 2.025; H 2.079 -1.950 -0.599; H 2.673 -0.909 -1.915; H 3.815 -1.489 -0.664; H 3.394 1.832 0.540; H 4.372 0.860 -0.595"}}}, "doubts": ["Some of these results are doubtful; see the notes after them."], "notes_on_the_results": {"doubts": ["Free Mg2(thd)2(dmamp)2 has 2 modes under 15 cm⁻¹ in size. Unless it's only a group's turning, such a mode swings too far in the harmonic model, and each may overstate the pressure two to four times."]}, "run_times": ["r²SCAN single point on a molecule, to choose its spin, in VASP (110 atoms): 107 s on 32 vCPUs (Intel Xeon).", "rev-vdW-DF2 relaxation of a crystal and its cell in VASP (110 atoms): 719 s on 16 vCPUs (AMD EPYC).", "rev-vdW-DF2 force constants of a crystal by finite differences in VASP, 7 runs (220 atoms): 2,475 to 3,327 s each on 32 vCPUs (AMD EPYC, Intel Xeon).", "phonons and free energies from the force constants, in Phonopy (110 atoms): 4 s on 4 vCPUs (AMD EPYC).", "single points on a crystal, up to r²SCAN+rVV10, in VASP (110 atoms): 484 s on 16 vCPUs (AMD EPYC).", "single points on a crystal, up to PBE0, in VASP (110 atoms): 5,221 s on 16 vCPUs (AMD EPYC).", "rev-vdW-DF2 single point on a molecule in its crystal's shape, in VASP (110 atoms): 198 s on 32 vCPUs (AMD EPYC).", "a search of a molecule's shapes, with the learned potential OrbMol-v2, 3 runs (55 to 110 atoms): 108 to 396 s each on 8 vCPUs (Intel Xeon).", "rev-vdW-DF2 relaxation of a molecule in VASP, 2 runs (110 atoms): 1,506 to 1,869 s each on 32 vCPUs (AMD EPYC).", "rev-vdW-DF2 force constants of a molecule by finite differences in VASP, 21 runs (110 atoms): 1,153 to 3,676 s each on 32 vCPUs (AMD EPYC, Intel Xeon).", "single points on a molecule, up to r²SCAN+rVV10, in VASP (110 atoms): 736 s on 32 vCPUs (Intel Xeon).", "single points on a molecule, up to PBE0, in VASP (110 atoms): 911 s on 32 vCPUs (AMD EPYC).", "r²SCAN single point on a molecule, to choose its spin, in VASP (55 atoms): 102 s on 16 vCPUs (AMD EPYC).", "rev-vdW-DF2 relaxation of a molecule in VASP, 2 runs (55 atoms): 1,435 to 2,267 s each on 16 vCPUs (AMD EPYC, Intel Xeon).", "rev-vdW-DF2 force constants of a molecule by finite differences in VASP, 10 runs (55 atoms): 2,083 to 3,421 s each on 16 vCPUs (AMD EPYC, Intel Xeon).", "single points on a molecule, up to r²SCAN+rVV10, in VASP (55 atoms): 665 s on 16 vCPUs (AMD EPYC).", "single points on a molecule, up to PBE0, in VASP (55 atoms): 756 s on 16 vCPUs (AMD EPYC)."]}